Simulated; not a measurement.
{"formula": "BaMg6Sn2", "space_group": "P4/mmm", "property": "Bader charges", "method": {"name": "r²SCAN, with Bader's analysis of the density", "program": "our DFT code", "known_error": "In our tests on over 100 crystals, our DFT code's and VASP's mean charges of an element differed by 0.01 e in the median, and by about 0.3 e at most, in perchlorates, where our DFT code's match a calculation with all the electrons."}, "notes": ["Sites are numbered by element in the order of the structure's list, and are given only where an element's atoms differ by 0.05 e or more.", "A Bader charge is not an oxidation state: in a salt it's usually smaller, and in an alloy it also counts how the atoms share the space.", "Our own script averages the atoms' charges, and gives any maximum of the density on a bond between two like atoms of a non-metal or metalloid to those atoms.", "Electrons between the atoms, as in an electride, count as an atom's unless the density has a maximum there.", "The values leave out spin–orbit coupling."], "structure": {"cell": {"a": 4.76, "c": 10.583}, "sites": [["Ba", "1a", 0, 0, 0], ["Mg", "1b", 0, 0, 0.5], ["Mg", "1d", 0.5, 0.5, 0.5], ["Mg", "4i", 0, 0.5, 0.302], ["Sn", "2h", 0.5, 0.5, 0.1435]], "relaxed_in": "r²SCAN", "starting_structure": "a calculated one from the Alexandria database"}, "values": {"mean_charges_e": {"Ba": 1.25, "Mg": 0.54, "Sn": -2.24}, "charges_of_unlike_sites_e": {"Mg1": -0.98, "Mg2": 0.07, "Mg3": 1.03}, "mean_basin_volumes_Å3": {"Ba": 29.5, "Mg": 18.3, "Sn": 50.3}}, "ground_state": {"method": "r²SCAN", "program": "our DFT code", "energy_above_hull_meV_per_atom": 28, "magnetic_order": "none"}, "run_times": {"this_property": ["Our DFT code, r²SCAN single point with Bader charges (9 atoms, 384 k-points): 18 s on 4 vCPUs (AMD EPYC)."]}}